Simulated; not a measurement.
{"formula": "CuAu4Zn3", "space_group": "I4/mmm", "property": "Bader charges", "method": {"name": "r²SCAN, with Bader's analysis of the density", "program": "our DFT code", "known_error": "In our tests on over 100 crystals, our DFT code's and VASP's mean charges of an element differed by 0.01 e in the median, and by about 0.3 e at most, in perchlorates, where our DFT code's match a calculation with all the electrons."}, "notes": ["A Bader charge is not an oxidation state: in a salt it's usually smaller, and in an alloy it also counts how the atoms share the space.", "Our own script averages the atoms' charges, and gives any maximum of the density on a bond between two like atoms of a non-metal or metalloid to those atoms.", "Electrons between the atoms, as in an electride, count as an atom's unless the density has a maximum there.", "The values leave out spin–orbit coupling."], "structure": {"cell": {"a": 4.499, "c": 12.111}, "sites": [["Cu", "2a", 0, 0, 0], ["Au", "8g", 0, 0.5, 0.1241], ["Zn", "2b", 0, 0, 0.5], ["Zn", "4e", 0, 0, 0.2468]], "relaxed_in": "r²SCAN", "starting_structure": "a calculated one from the Alexandria database"}, "values": {"mean_charges_e": {"Cu": 0.34, "Au": -0.56, "Zn": 0.64}, "mean_basin_volumes_Å3": {"Cu": 11.3, "Au": 19.5, "Zn": 11.1}}, "ground_state": {"method": "r²SCAN", "program": "our DFT code", "energy_above_hull_meV_per_atom": 4, "magnetic_order": "none"}, "run_times": {"this_property": ["Our DFT code, r²SCAN single point with Bader charges (8 atoms, 800 k-points): 18 s on 4 vCPUs (AMD EPYC)."]}}